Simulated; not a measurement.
{"formula": "C20H24Mo2N2O8", "space_group": "P-1", "property": "band gap", "method": {"name": "HSE06, without phonons or spin–orbit coupling, but for the values that name the coupling", "program": "dft", "known_error": "In our tests on 25 oxides of early transition metals to which it gave 2 to 4 eV, HSE06 missed the measured gap, mostly an edge of absorption, by 0.4 eV on average, and was usually too wide."}, "notes": ["Coordinates of k are in the reciprocal axes of the conventional cell."], "structure": {"cell": {"a": 7.73, "b": 8.076, "c": 9.647, "alpha": 74.26, "beta": 71.12, "gamma": 73.58}, "sites": [["N", "2i", 0.0624, 0.2351, 0.2062], ["H", "2i", 0.0607, 0.6585, 0.9669], ["H", "2i", 0.1605, 0.1323, 0.3927], ["H", "2i", 0.0774, 0.6194, 0.1996], ["H", "2i", 0.1091, 0.0414, 0.7074], ["H", "2i", 0.147, 0.7817, 0.4272], ["H", "2i", 0.2278, 0.53, 0.3166], ["H", "2i", 0.1768, 0.2432, 0.6257], ["H", "2i", 0.2926, 0.4673, 0.141], ["H", "2i", 0.3231, 0.0476, 0.5635], ["H", "2i", 0.3762, 0.5562, 0.806], ["H", "2i", 0.4167, 0.3682, 0.4683], ["H", "2i", 0.4802, 0.6719, 0.3841], ["Mo", "2i", 0.3883, 0.0852, 0.0586], ["C", "2i", 0.0376, 0.2032, 0.3538], ["C", "2i", 0.0858, 0.68, 0.8467], ["C", "2i", 0.1335, 0.7468, 0.5465], ["C", "2i", 0.2246, 0.5759, 0.1995], ["C", "2i", 0.2305, 0.1024, 0.6597], ["C", "2i", 0.2618, 0.6238, 0.7558], ["C", "2i", 0.2881, 0.6576, 0.6014], ["C", "2i", 0.3224, 0.7258, 0.1294], ["C", "2i", 0.3305, 0.0716, 0.7765], ["C", "2i", 0.4761, 0.5997, 0.4984], ["O", "2i", 0.2452, 0.8754, 0.1646], ["O", "2i", 0.2523, 0.1484, 0.8871], ["O", "2i", 0.509, 0.0329, 0.236], ["O", "2i", 0.4837, 0.6996, 0.0369]], "relaxed_in": "r²SCAN+rVV10", "starting_structure": "a measured one from the Crystallography Open Database"}, "values": {"band_gap_eV": 2.35, "gap_type": "direct", "valence_top_at": "zone-boundary point k = (0.5, 0, 0.5)", "conduction_bottom_at": "zone-boundary point k = (0.5, 0, 0.5)", "least_direct_gap_eV": 2.35, "band_gap_with_spin_orbit_eV": 2.35}, "ground_state": {"method": "r²SCAN+rVV10", "program": "dft", "energy_above_hull_meV_per_atom": 174, "band_gap_eV": 1.66, "magnetic_order": "none"}, "notes_on_the_results": {"notes": ["The valence bands are as high at the zone-boundary point k = (0, 0.5, 0), to within 0.01 eV.", "Spin–orbit coupling doesn't change the gap in r²SCAN on this structure, and so is taken not to change HSE06's.", "The remaining notes are on the crystal's structure and ground state.", "Its volume ends 8% smaller than in the measured structure from which it began. The calculation leaves out thermal and zero-point expansion."]}, "run_times": {"this_property": ["HSE06 single point with band energies (56 atoms, 3×3×3 k-mesh, bands at 9 k-points): 66 s on 32 vCPUs (AMD EPYC).", "r²SCAN single point, 2 runs (56 atoms): 11 s (3×3×3 k-mesh) and 19 s (80 k-points) on 16 vCPUs (AMD EPYC).", "r²SCAN single point with band energies, 2 runs (56 atoms, 3×3×3 k-mesh): 29 s (bands at 95 k-points) and 58 s (bands at 53 k-points) on 16 vCPUs (AMD EPYC).", "r²SCAN+SOC single point with band energies (56 atoms, 3×3×3 k-mesh, with a search for the band edges over many further k-points): 41 s on 16 vCPUs (AMD EPYC).", "Together these used 77 vCPU-minutes.", "Of these, the runs added for a study of the band edges with spin–orbit coupling (methods run: r²SCAN, r²SCAN+SOC) used 42 vCPU-minutes.", "A calculation may also rest on runs that weren't added for it."]}}